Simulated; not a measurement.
{"formula": "Cs2LiNiBr6", "space_group": "P-3m1", "property": "magnetic ordering temperature, exchange couplings and magnons", "method": {"name": "r²SCAN linear response, with a classical Monte Carlo", "program": "The DFT code and UppASD 6.0.2"}, "notes": ["These values belong to the calculated collinear order, which may well not be the real one, and another order would have others.", "The spins are turned slightly, with all the electrons free to relax, and the energy is mapped on E = −Σ J e·e over pairs of unit vectors, so a positive J favours parallel spins.", "The response leaves out the U with which the crystal was relaxed.", "The Curie–Weiss temperature is much rougher than an ordering temperature, and can have the wrong sign where couplings compete.", "A coupling's neighbours are the number of such pairs that an atom of its first site has, on average.", "The remaining notes are on the crystal's structure and ground state.", "r²SCAN+U+rVV10 can choose the wrong magnetic order, or give one to a crystal that really has none."], "caution": "Some of these results are doubtful; see the notes after them.", "structure": {"cell": {"a": 7.34, "c": 6.355}, "sites": [["Cs", "2d", "1/3", "2/3", 0.2468], ["Li", "1a", 0, 0, 0], ["Ni", "1b", 0, 0, 0.5], ["Br", "6i", 0.1613, 0.8387, 0.7308]], "relaxed_in": "r²SCAN+U+rVV10 (U = 2.4 eV on Ni)", "starting_structure": "a calculated one from the Alexandria database"}, "values": {"curie_temperature_K": 126, "mean_field_temperature_K": 249, "curie_weiss_temperature_K": 249, "model_keeps_the_order": true, "magnon_bandwidth_meV": 198, "spin_wave_stiffness_meV_Å2": 271, "exchange_stiffness_pJ_per_m": 0.37, "mean_spins_with_what_they_induce_μB": {"Ni": 1.0}, "chief_couplings": [{"pair": "Ni–Ni", "distance_Å": 6.36, "neighbours": 2, "J_meV": 0.0}, {"pair": "Ni–Ni", "distance_Å": 7.34, "neighbours": 6, "J_meV": 10.9}, {"pair": "Ni–Ni", "distance_Å": 9.71, "neighbours": 12, "J_meV": 0.01}, {"pair": "Ni–Ni", "distance_Å": 12.71, "neighbours": 6, "J_meV": -0.24}, {"pair": "Ni–Ni", "distance_Å": 12.71, "neighbours": 2, "J_meV": 0.0}, {"pair": "Ni–Ni", "distance_Å": 14.68, "neighbours": 6, "J_meV": 0.08}]}, "ground_state": {"method": "r²SCAN+U+rVV10", "program": "dft", "energy_above_hull_meV_per_atom": 50, "magnetic_order": "ferromagnetic", "kind_of_order_is_decided_in_this_method": false}, "notes_on_the_results": {"notes": ["An oxide or a halide without a gap is often a false metal, whose couplings can be far from the real crystal's.", "In this calculation it is a metal.", "All of one atom's couplings add up to: Ni +64.4 meV. The model fades them out between 12 and 24 Å, and each sum is of the faded ones, though the chief couplings are given whole.", "In the model this order is stable against every small turn, so no spiral, canting or other order lies lower.", "In one direction its order has next to no stiffness, since its layers or chains are hardly coupled or since couplings cancel, and a lone layer or chain of such spins never quite orders. So the Monte Carlo's figure is only an estimate: the temperature at which the order spreads across the finite sample that was simulated, or across one of its layers. Whether and where the real crystal orders would depend on its anisotropy and on quantum fluctuations, which are left out.", "The magnons are from linear spin-wave theory without anisotropy. Their stiffness is the geometric mean of three principal values that run from 7.0 to 1700 meV Å². The higher magnons would be broadened by the electrons' spin flips. The model holds these small moments at a fixed size, so its magnons may be far off.", "The response is on a k-mesh of 384 points, with a smearing of 0.1 eV.", "Moments this small change their size as they turn, which the model leaves out, so the temperatures may be wrong by a factor of two or more.", "A metal's distant couplings converge slowly. In our test on 142 metals of up to 16 atoms, by the force theorem, a k-mesh 1.5 times as fine, with the couplings faded out by 36 Å, changed the mean-field temperature by a median 1%. It changed those stiffnesses and magnon speeds that we would give as values by a median 3%, and one in ten by over 14%, and it reversed the order's stability against small turns in 9 of the metals.", "The remaining notes are on the crystal's structure and ground state.", "The magnetic order is undecided, since the lowest states are too close to rank with confidence.", "The crystal comes out as a metal with its U, which suits insulators: a U favours moments, and an order of charges or orbitals that would open a gap can be missed."]}, "run_times": {"this_property": ["r²SCAN single point (10 atoms, 80 k-points, spin-polarised, light settings): 32 s on 4 vCPUs (Intel Xeon).", "r²SCAN single point with exchange couplings (10 atoms, 384 k-points, spin-polarised): 3.9 min on 8 vCPUs (Intel Xeon).", "UppASD, classical Heisenberg Monte Carlo temperature scan with the model's ground state and spin waves (1 spin and 99 couplings per cell, supercells of some thousands of spins): 2.4 min on 2 vCPUs (AMD EPYC).", "Together these used 38 vCPU-minutes."]}}